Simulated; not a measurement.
{"series": "on α-cristobalite SiO₂(101) with 4.9 single silanols per nm²: first a precursor of Si binds at O–H and loses NMe₂ as HNMe₂; and in this step the radical H takes a hydrogen from the grafted group's NMe₂", "what_changes": "the rest of the precursor", "about": "These values are gathered from the members' own records, and the series may have further members that aren't given here. A pair of members is compared in the methods that have both. The methods disagree on it if two put it in opposite orders, each by more than any stated margin, and it's otherwise too close to tell if one is within that margin. Signs are counted likewise. A percentage is null where the mean size is within the margin. Agreement between methods doesn't show that they're right.", "quantities": [{"quantity": "the barrier from the lowest earlier minimum on the surface to the saddle, in eV", "methods_and_checks": ["Plane-wave PAW DFT on slabs in the DFT code, with no zero-point terms. A learned potential proposed the structures, r²SCAN+rVV10 converged them, and any other method is a single point on those. This sort of step hasn't been checked against measurements. Where 17 of our saddles' energies from the gas were set against experiments, mostly for small molecules on silicon and metals, r²SCAN+rVV10 was off by 0.38 eV on average (70% of their mean size), and too low in 16. On the same structures the error was 0.30 eV (55%) in rev-vdW-DF2, 0.28 eV (51%) in RPBE. RPBE has no dispersion term, so can put a state that dispersion binds, as it does a large adsorbed molecule, far too high. The methods' agreement is therefore also counted without it. A value “on a cluster” is a hybrid's on the slab, corrected to the named method on a cluster that is cut from it, and so isn't independent of that hybrid's."], "members": [{"member": "SiH(NMe₂)₃", "note": "Its radical was aimed by rule, with no wider search.", "r²SCAN+rVV10": 0.06, "HSE06-D3(BJ)": 0.13, "rev-vdW-DF2": -0.01, "RPBE": 0.0, "ωB97M-V": 0.2}, {"member": "SiMe₂(NMe₂)₂", "note": "Its radical was aimed by rule, with no wider search.", "r²SCAN+rVV10": 0.06, "rev-vdW-DF2": -0.01, "RPBE": -0.01}]}, {"quantity": "the largest rise on the whole way from the reactants to the products, any desorption included, in eV", "methods_and_checks": ["Plane-wave PAW DFT on slabs in the DFT code, with no zero-point terms. A learned potential proposed the structures, r²SCAN+rVV10 converged them, and any other method is a single point on those. This sort of step hasn't been checked against measurements. Where 17 of our saddles' energies from the gas were set against experiments, mostly for small molecules on silicon and metals, r²SCAN+rVV10 was off by 0.38 eV on average (70% of their mean size), and too low in 16. On the same structures the error was 0.30 eV (55%) in rev-vdW-DF2, 0.28 eV (51%) in RPBE. RPBE has no dispersion term, so can put a state that dispersion binds, as it does a large adsorbed molecule, far too high. The methods' agreement is therefore also counted without it. A value “on a cluster” is a hybrid's on the slab, corrected to the named method on a cluster that is cut from it, and so isn't independent of that hybrid's."], "members": [{"member": "SiH(NMe₂)₃", "note": "Its radical was aimed by rule, with no wider search.", "r²SCAN+rVV10": 0.06, "CCSD(T) on a cluster": 0.36, "HSE06-D3(BJ)": 0.17, "rev-vdW-DF2": 0.04, "RPBE": 0.08, "ωB97M-V": 0.31}, {"member": "SiMe₂(NMe₂)₂", "note": "Its radical was aimed by rule, with no wider search.", "r²SCAN+rVV10": 0.06, "CCSD(T) on a cluster": 0.36, "HSE06-D3(BJ)": 0.17, "rev-vdW-DF2": 0.04, "RPBE": 0.08, "ωB97M-V": 0.32}], "agreement": {"margin": 0.03, "all methods but CCSD(T) on a cluster and RPBE": {"on_each_member's_sign": {"agree": 2, "disagree": 0}, "on_each_pair's_order": {"agree": 0, "disagree": 0, "too_close_to_tell": 1}}, "all methods": {"on_each_member's_sign": {"agree": 2, "disagree": 0}, "on_each_pair's_order": {"agree": 0, "disagree": 0, "too_close_to_tell": 1}}, "HSE06-D3(BJ) against r²SCAN+rVV10": {"on_each_member's_sign": {"agree": 2, "disagree": 0}, "on_each_pair's_order": {"agree": 0, "disagree": 0, "too_close_to_tell": 1}, "mean_difference": 0.11, "mean_absolute_difference_as_percent_of_the_mean_size": 183.3, "mean_absolute_difference_in_changes_between_members_as_percent_of_their_mean_size": null}, "rev-vdW-DF2 against r²SCAN+rVV10": {"on_each_member's_sign": {"agree": 2, "disagree": 0}, "on_each_pair's_order": {"agree": 0, "disagree": 0, "too_close_to_tell": 1}, "mean_difference": -0.02, "mean_absolute_difference_as_percent_of_the_mean_size": 33.3, "mean_absolute_difference_in_changes_between_members_as_percent_of_their_mean_size": null}, "ωB97M-V against r²SCAN+rVV10": {"on_each_member's_sign": {"agree": 2, "disagree": 0}, "on_each_pair's_order": {"agree": 0, "disagree": 0, "too_close_to_tell": 1}, "mean_difference": 0.255, "mean_absolute_difference_as_percent_of_the_mean_size": 425.0, "mean_absolute_difference_in_changes_between_members_as_percent_of_their_mean_size": null}, "CCSD(T) on a cluster against r²SCAN+rVV10": {"on_each_member's_sign": {"agree": 2, "disagree": 0}, "on_each_pair's_order": {"agree": 0, "disagree": 0, "too_close_to_tell": 1}, "mean_difference": 0.3, "mean_absolute_difference_as_percent_of_the_mean_size": 500.0, "mean_absolute_difference_in_changes_between_members_as_percent_of_their_mean_size": null}, "RPBE against r²SCAN+rVV10": {"on_each_member's_sign": {"agree": 2, "disagree": 0}, "on_each_pair's_order": {"agree": 0, "disagree": 0, "too_close_to_tell": 1}, "mean_difference": 0.02, "mean_absolute_difference_as_percent_of_the_mean_size": 33.3, "mean_absolute_difference_in_changes_between_members_as_percent_of_their_mean_size": null}}}, {"quantity": "the saddle's energy from the gas, in eV", "methods_and_checks": ["Plane-wave PAW DFT on slabs in the DFT code, with no zero-point terms. A learned potential proposed the structures, r²SCAN+rVV10 converged them, and any other method is a single point on those. This sort of step hasn't been checked against measurements. Where 17 of our saddles' energies from the gas were set against experiments, mostly for small molecules on silicon and metals, r²SCAN+rVV10 was off by 0.38 eV on average (70% of their mean size), and too low in 16. On the same structures the error was 0.30 eV (55%) in rev-vdW-DF2, 0.28 eV (51%) in RPBE. RPBE has no dispersion term, so can put a state that dispersion binds, as it does a large adsorbed molecule, far too high. The methods' agreement is therefore also counted without it. A value “on a cluster” is a hybrid's on the slab, corrected to the named method on a cluster that is cut from it, and so isn't independent of that hybrid's."], "members": [{"member": "SiH(NMe₂)₃", "note": "Its radical was aimed by rule, with no wider search.", "r²SCAN+rVV10": 0.01, "CCSD(T) on a cluster": 0.36, "HSE06-D3(BJ)": 0.17, "rev-vdW-DF2": -0.07, "RPBE": 0.08, "ωB97M-V": 0.31}, {"member": "SiMe₂(NMe₂)₂", "note": "Its radical was aimed by rule, with no wider search.", "r²SCAN+rVV10": 0.01, "CCSD(T) on a cluster": 0.36, "HSE06-D3(BJ)": 0.17, "rev-vdW-DF2": -0.07, "RPBE": 0.07, "ωB97M-V": 0.32}], "agreement": {"margin": 0.03, "all methods but CCSD(T) on a cluster and RPBE": {"on_each_member's_sign": {"agree": 0, "disagree": 2}, "on_each_pair's_order": {"agree": 0, "disagree": 0, "too_close_to_tell": 1}}, "all methods": {"on_each_member's_sign": {"agree": 0, "disagree": 2}, "on_each_pair's_order": {"agree": 0, "disagree": 0, "too_close_to_tell": 1}}, "HSE06-D3(BJ) against r²SCAN+rVV10": {"on_each_member's_sign": {"agree": 0, "disagree": 0, "too_close_to_tell": 2}, "on_each_pair's_order": {"agree": 0, "disagree": 0, "too_close_to_tell": 1}, "mean_difference": 0.16, "mean_absolute_difference_as_percent_of_the_mean_size": null, "mean_absolute_difference_in_changes_between_members_as_percent_of_their_mean_size": null}, "rev-vdW-DF2 against r²SCAN+rVV10": {"on_each_member's_sign": {"agree": 0, "disagree": 0, "too_close_to_tell": 2}, "on_each_pair's_order": {"agree": 0, "disagree": 0, "too_close_to_tell": 1}, "mean_difference": -0.08, "mean_absolute_difference_as_percent_of_the_mean_size": null, "mean_absolute_difference_in_changes_between_members_as_percent_of_their_mean_size": null}, "ωB97M-V against r²SCAN+rVV10": {"on_each_member's_sign": {"agree": 0, "disagree": 0, "too_close_to_tell": 2}, "on_each_pair's_order": {"agree": 0, "disagree": 0, "too_close_to_tell": 1}, "mean_difference": 0.305, "mean_absolute_difference_as_percent_of_the_mean_size": null, "mean_absolute_difference_in_changes_between_members_as_percent_of_their_mean_size": null}, "CCSD(T) on a cluster against r²SCAN+rVV10": {"on_each_member's_sign": {"agree": 0, "disagree": 0, "too_close_to_tell": 2}, "on_each_pair's_order": {"agree": 0, "disagree": 0, "too_close_to_tell": 1}, "mean_difference": 0.35, "mean_absolute_difference_as_percent_of_the_mean_size": null, "mean_absolute_difference_in_changes_between_members_as_percent_of_their_mean_size": null}, "RPBE against r²SCAN+rVV10": {"on_each_member's_sign": {"agree": 0, "disagree": 0, "too_close_to_tell": 2}, "on_each_pair's_order": {"agree": 0, "disagree": 0, "too_close_to_tell": 1}, "mean_difference": 0.065, "mean_absolute_difference_as_percent_of_the_mean_size": null, "mean_absolute_difference_in_changes_between_members_as_percent_of_their_mean_size": null}}}, {"quantity": "the adsorption energy, in eV", "methods_and_checks": ["Plane-wave PAW DFT on slabs in the DFT code, with no zero-point terms. A learned potential proposed the structures, r²SCAN+rVV10 converged them, and any other method is a single point on those. This sort of step hasn't been checked against measurements. Where 17 of our saddles' energies from the gas were set against experiments, mostly for small molecules on silicon and metals, r²SCAN+rVV10 was off by 0.38 eV on average (70% of their mean size), and too low in 16. On the same structures the error was 0.30 eV (55%) in rev-vdW-DF2, 0.28 eV (51%) in RPBE. RPBE has no dispersion term, so can put a state that dispersion binds, as it does a large adsorbed molecule, far too high. The methods' agreement is therefore also counted without it. A value “on a cluster” is a hybrid's on the slab, corrected to the named method on a cluster that is cut from it, and so isn't independent of that hybrid's."], "members": [{"member": "SiH(NMe₂)₃", "note": "Its radical was aimed by rule, with no wider search.", "r²SCAN+rVV10": -0.06, "CCSD(T) on a cluster": 0.07, "HSE06-D3(BJ)": 0.04, "rev-vdW-DF2": -0.07, "RPBE": 0.08, "ωB97M-V": 0.11}, {"member": "SiMe₂(NMe₂)₂", "note": "Its radical was aimed by rule, with no wider search.", "r²SCAN+rVV10": -0.05, "CCSD(T) on a cluster": 0.09, "HSE06-D3(BJ)": 0.04, "rev-vdW-DF2": -0.07, "RPBE": 0.08, "ωB97M-V": 0.13}], "agreement": {"margin": 0.03, "all methods but CCSD(T) on a cluster and RPBE": {"on_each_member's_sign": {"agree": 0, "disagree": 2}, "on_each_pair's_order": {"agree": 0, "disagree": 0, "too_close_to_tell": 1}}, "all methods": {"on_each_member's_sign": {"agree": 0, "disagree": 2}, "on_each_pair's_order": {"agree": 0, "disagree": 0, "too_close_to_tell": 1}}, "HSE06-D3(BJ) against r²SCAN+rVV10": {"on_each_member's_sign": {"agree": 0, "disagree": 2}, "on_each_pair's_order": {"agree": 0, "disagree": 0, "too_close_to_tell": 1}, "mean_difference": 0.095, "mean_absolute_difference_as_percent_of_the_mean_size": 172.7, "mean_absolute_difference_in_changes_between_members_as_percent_of_their_mean_size": null}, "rev-vdW-DF2 against r²SCAN+rVV10": {"on_each_member's_sign": {"agree": 2, "disagree": 0}, "on_each_pair's_order": {"agree": 0, "disagree": 0, "too_close_to_tell": 1}, "mean_difference": -0.015, "mean_absolute_difference_as_percent_of_the_mean_size": 27.3, "mean_absolute_difference_in_changes_between_members_as_percent_of_their_mean_size": null}, "ωB97M-V against r²SCAN+rVV10": {"on_each_member's_sign": {"agree": 0, "disagree": 2}, "on_each_pair's_order": {"agree": 0, "disagree": 0, "too_close_to_tell": 1}, "mean_difference": 0.175, "mean_absolute_difference_as_percent_of_the_mean_size": 318.2, "mean_absolute_difference_in_changes_between_members_as_percent_of_their_mean_size": null}, "CCSD(T) on a cluster against r²SCAN+rVV10": {"on_each_member's_sign": {"agree": 0, "disagree": 2}, "on_each_pair's_order": {"agree": 0, "disagree": 0, "too_close_to_tell": 1}, "mean_difference": 0.135, "mean_absolute_difference_as_percent_of_the_mean_size": 245.5, "mean_absolute_difference_in_changes_between_members_as_percent_of_their_mean_size": null}, "RPBE against r²SCAN+rVV10": {"on_each_member's_sign": {"agree": 0, "disagree": 2}, "on_each_pair's_order": {"agree": 0, "disagree": 0, "too_close_to_tell": 1}, "mean_difference": 0.135, "mean_absolute_difference_as_percent_of_the_mean_size": 245.5, "mean_absolute_difference_in_changes_between_members_as_percent_of_their_mean_size": null}}}, {"quantity": "the reaction energy, in eV", "methods_and_checks": ["Plane-wave PAW DFT on slabs in the DFT code, with no zero-point terms. A learned potential proposed the structures, r²SCAN+rVV10 converged them, and any other method is a single point on those. This sort of step hasn't been checked against measurements. Where 17 of our saddles' energies from the gas were set against experiments, mostly for small molecules on silicon and metals, r²SCAN+rVV10 was off by 0.38 eV on average (70% of their mean size), and too low in 16. On the same structures the error was 0.30 eV (55%) in rev-vdW-DF2, 0.28 eV (51%) in RPBE. RPBE has no dispersion term, so can put a state that dispersion binds, as it does a large adsorbed molecule, far too high. The methods' agreement is therefore also counted without it. A value “on a cluster” is a hybrid's on the slab, corrected to the named method on a cluster that is cut from it, and so isn't independent of that hybrid's."], "members": [{"member": "SiH(NMe₂)₃", "note": "Its radical was aimed by rule, with no wider search.", "r²SCAN+rVV10": -0.63, "HSE06-D3(BJ)": -0.48, "rev-vdW-DF2": -0.73, "RPBE": -0.73, "ωB97M-V": -0.5}, {"member": "SiMe₂(NMe₂)₂", "note": "Its radical was aimed by rule, with no wider search.", "r²SCAN+rVV10": -0.46, "CCSD(T) on a cluster": -0.34, "rev-vdW-DF2": -0.51, "RPBE": -0.51, "ωB97M-V": -0.35}]}]}